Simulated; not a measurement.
{"formula": "Ti3NbSn2C2", "space_group": "P3m1", "property": "Bader charges", "method": {"name": "r²SCAN, with Bader's analysis of the density", "program": "our DFT code", "known_error": "In our tests on over 100 crystals, our DFT code's and VASP's mean charges of an element differed by 0.01 e in the median, and by about 0.3 e at most, in perchlorates, where our DFT code's match a calculation with all the electrons."}, "notes": ["Sites are numbered by element in the order of the structure's list, and are given only where an element's atoms differ by 0.05 e or more.", "A Bader charge is not an oxidation state: in a salt it's usually smaller, and in an alloy it also counts how the atoms share the space.", "Our own script averages the atoms' charges, and gives any maximum of the density on a bond between two like atoms of a non-metal or metalloid to those atoms.", "Electrons between the atoms, as in an electride, count as an atom's unless the density has a maximum there.", "The values leave out spin–orbit coupling."], "structure": {"cell": {"a": 3.17, "c": 13.848}, "sites": [["Ti", "1a", 0, 0, 0], ["Ti", "1a", 0, 0, 0.3343], ["Ti", "1b", "1/3", "2/3", 0.4944], ["Nb", "1b", "1/3", "2/3", 0.8313], ["Sn", "1a", 0, 0, 0.6613], ["Sn", "1b", "1/3", "2/3", 0.167], ["C", "1c", "2/3", "1/3", 0.4142], ["C", "1c", "2/3", "1/3", 0.9215]], "relaxed_in": "r²SCAN", "starting_structure": "a calculated one from the Open Quantum Materials Database"}, "values": {"mean_charges_e": {"Ti": 1.5, "Nb": 1.23, "Sn": -0.82, "C": -2.04}, "charges_of_unlike_sites_e": {"Sn1": -0.76, "Sn2": -0.88, "C1": -2.11, "C2": -1.97}, "mean_basin_volumes_Å3": {"Ti": 9.8, "Nb": 14.0, "Sn": 25.2, "C": 13.2}}, "ground_state": {"method": "r²SCAN", "program": "our DFT code", "energy_above_hull_meV_per_atom": 0, "magnetic_order": "none"}, "run_times": {"this_property": ["Our DFT code, r²SCAN single point with Bader charges (8 atoms, 972 k-points): 37 s on 4 vCPUs (AMD EPYC)."]}}